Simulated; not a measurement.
{"formula": "ZrS2", "space_group": "P-3m1", "property": "an insulator's quasiparticle gap, as photoemission measures it", "method": {"name": "G₀W₀, starting from the crystal as relaxed in r²SCAN+rVV10", "program": "dft", "settings": {"start": "HSE06"}, "as_run": ["G₀W₀ from HSE06, by the DFT code, on the structure that r²SCAN+rVV10 relaxed in the DFT code, with the screening's full dependence on frequency and without spin–orbit coupling or phonons."], "by_quantity": ["band gap, least direct gap: G₀W₀ from HSE06"], "in_general": "One step of many-body perturbation theory corrects a starting functional's band edges for screened exchange and correlation. Excitons, phonons and spin–orbit coupling, which usually lower absorption edges, are left out. Started from r²SCAN it averaged 0.1 eV above 24 simple solids' measured gaps, and started from HSE06 0.3, scattering by 0.2. From r²SCAN, shallow filled d levels left gaps too narrow, by 1.4 eV in CuCl and 0.5 in ZnO, probably partly because our basis is incomplete. The DFT code calculates the quasiparticle levels. Our own scripts extrapolate them in plane waves and k-points, interpolate the corrections onto the crystal's denser bands, and for heavy atoms may estimate spin–orbit coupling from its effect in r²SCAN."}, "notes": ["G₀W₀ from HSE06, by the DFT code, on the structure that r²SCAN+rVV10 relaxed in the DFT code, with the screening's full dependence on frequency and without spin–orbit coupling or phonons."], "caution": "Some of these results are doubtful; see the notes after them.", "structure": {"cell": {"a": 3.674, "c": 5.86}, "sites": [["Zr", "1a", 0, 0, 0], ["S", "2d", "1/3", "2/3", 0.2462]], "relaxed_in": "r²SCAN+rVV10", "starting_structure": "a calculated one from the Materials Project"}, "values": {"band_gap_by_G₀W₀_from_HSE06_in_eV": 2.09, "least_direct_gap_by_G₀W₀_from_HSE06_in_eV": 2.8, "excess_of_the_least_direct_gap_over_the_band_gap_by_G₀W₀_from_HSE06_in_eV": 0.71}, "notes_on_the_results": {"notes": ["Band gap by G₀W₀: 2.09 eV, indirect, from Γ to L. The least direct gap is 2.80 eV, at Γ.", "In HSE06, G₀W₀'s two edge states lie 1.68 eV apart. With bare exact exchange in place of HSE06's exchange and correlation they would lie 7.9 eV apart, so screening takes back 5.8 eV. The quasiparticles' weights Z are 0.77 at the top and 0.78 at the bottom.", "Convergence: 240 k-points, with the screening and the empty bands cut off at 100 eV, give an unconverged 2.01 eV. Extrapolating the mesh, from 144 and 240 points, changes that by +0.02 eV. Extrapolating the basis, by runs with harder PAW files and cutoffs of up to 400 eV on a coarser mesh, from r²SCAN, and by a remainder that is fitted to higher cutoffs in small cells, changes it by +0.06 eV. An edge lies between the mesh's points, where the correction is interpolated. The numerical error is about ±0.07 eV, mostly from the basis.", "Spin–orbit coupling changes r²SCAN's gap by under 0.02 eV."], "on_the_method": {"caveats": ["An edge lies between the mesh's points, where the correction is interpolated. The numerical error is about ±0.07 eV, mostly from the basis."], "uncertainty_of_the_calculation": {"band gap": "0.07 eV"}}}, "run_times": {"this_calculation": ["G₀W₀@HSE06 quasiparticle energies with their ground state (3 atoms, 144 k-points, 168 bands, 100 eV screening cutoff): 3.0 min on 4 vCPUs (Intel Xeon).", "G₀W₀@HSE06 quasiparticle energies with their ground state (3 atoms, 240 k-points, 168 bands, 100 eV screening cutoff): 2.2 min on 16 vCPUs (AMD EPYC).", "G₀W₀@r²SCAN quasiparticle energies with their ground state, 4 runs (3 atoms, 9 k-points): from 5 s (168 bands, 100 eV screening cutoff) to 2.9 min (1,257 bands, 400 eV screening cutoff) on 4 vCPUs (Intel Xeon), summing to 3.9 min.", "r²SCAN+rVV10 single point with band energies (3 atoms, 144 k-points, bands at 48 k-points): 3 s on 4 vCPUs (AMD EPYC).", "r²SCAN single point, 2 runs (3 atoms): 1 s (144 k-points) and 2 s (700 k-points) on 4 vCPUs (AMD EPYC).", "r²SCAN single point with band energies, 3 runs (3 atoms, 144 k-points): from 1 s (bands at 2 k-points) to 2 s (bands at 41 k-points) on 4 vCPUs (AMD EPYC), summing to 5 s.", "r²SCAN+SOC single point with band energies (3 atoms, 144 k-points, with a search for the band edges over many further k-points): 27 s on 4 vCPUs (Intel Xeon).", "Together these used 65 vCPU-minutes."]}}